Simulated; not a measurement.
{"formula": "BaYFe2O5", "space_group": "P4/mmm", "property": "Raman spectrum", "method": {"name": "harmonic modes at Γ, from force constants by displacements in r²SCAN+U", "program": "The DFT code, with our own scripts for the modes and their symmetries", "known_error": "In our tests on 11 magnets with a gap, ten of them with a U, half of 62 measured Raman lines were met within 1.2%, and nine in ten within 3.8%; none of those crystals had an imaginary mode at Γ."}, "notes": ["Only a few kinds of bond are examined in naming a mode's motion, so it may also stretch others.", "Scattering by magnons is left out.", "The remaining notes are on the crystal's structure and ground state.", "A measured crystal that otherwise matches it is reported with a distortion to a lower symmetry, which the calculated one lacks.", "In our tests on oxides, the gap in r²SCAN with a U missed measured ones by 0.5 eV on average, and was about as often too wide as too narrow.", "r²SCAN+U can choose the wrong magnetic order, or give one to a crystal that really has none."], "caution": "Some of these results are doubtful; see the notes after them.", "values": {"lines_allowed_by_symmetry": 6, "strongest_line_cm-1": null, "strongest_line_percent_of_area": null, "strongest_line_efficiency_1e-9_per_cm_per_sr": null, "total_efficiency_1e-9_per_cm_per_sr": null, "lines": [{"frequency_cm-1": 161, "symmetry": "Eg", "kinetic_energy_and_motion": "Fe 71%, O 29%"}, {"frequency_cm-1": 229, "symmetry": "A1g", "kinetic_energy_and_motion": "Fe 92%"}, {"frequency_cm-1": 311, "symmetry": "Eg", "kinetic_energy_and_motion": "O 76%, Fe 24%"}, {"frequency_cm-1": 346, "symmetry": "B1g", "kinetic_energy_and_motion": "O 100%"}, {"frequency_cm-1": 436, "symmetry": "A1g", "kinetic_energy_and_motion": "O 92%"}, {"frequency_cm-1": 534, "symmetry": "Eg", "kinetic_energy_and_motion": "O 95%; stretches Fe–O"}], "optical_modes_by_where_symmetry_allows_them": {"Raman": "2A1g + B1g + 3Eg", "infrared": "4A2u + 5Eu", "neither Raman nor infrared": "B2u"}}, "structure": {"cell": {"a": 3.931, "c": 7.463}, "sites": [["Ba", "1a", 0, 0, 0], ["Y", "1b", 0, 0, 0.5], ["Fe", "2h", 0.5, 0.5, 0.2726], ["O", "1c", 0.5, 0.5, 0], ["O", "4i", 0, 0.5, 0.312]], "relaxed_in": "r²SCAN+U (U = 2.5 eV on Fe)", "starting_structure": "a calculated one from the Materials Project"}, "ground_state": {"method": "r²SCAN+U", "program": "dft", "energy_above_hull_meV_per_atom": 36, "magnetic_order": "antiferromagnetic"}, "notes_on_the_results": {"notes": ["The lines' areas aren't calculated. The DFT code gives a magnet's only in a GGA, and in PBEsol without a U this one has no gap, or almost none.", "An imaginary frequency means that in r²SCAN+U the crystal would distort along that vibration. Moving the atoms along the vibration at 215i cm⁻¹ would lower the space group to P4mm.", "An imaginary mode, A2u at 215i cm⁻¹, isn't Raman-active, and so isn't among the lines.", "Its harmonic spectrum, by frozen waves, has a mode of 426i cm⁻¹ at M, so the crystal may distort at 0 K, and all of this is for the undistorted structure. In a magnet with a gap, an imaginary mode of over half the spectrum's highest frequency may mean that the electrons' calculated state is itself unstable, or nearly so, to another order of charges or orbitals. Its size may then be far off, and it needn't show that the real crystal distorts.", "The remaining notes are on the crystal's structure and ground state.", "Another structure of this formula, one from the Materials Project in space group Pmma, lies 17 meV per atom below the crystal.", "The lowest calculated mixture of competing phases rests on the fitted energy of Fe, with which that metal's compounds are usually off by 0.1 eV for each of its atoms, and seldom by over 0.3. Alloys and other metal-rich compounds of Fe are left out in r²SCAN+U, and one of them might lower the mixture."]}, "run_times": {"this_property": ["r²SCAN+U finite-difference Γ-point phonons with their ground state (18 atoms, 147 k-points, spin-polarised): 13 min on 16 vCPUs (AMD EPYC).", "PBEsol single point (18 atoms, 36 k-points, spin-polarised): 9 s on 4 vCPUs (AMD EPYC).", "Together these used 3.4 vCPU-hours."]}}